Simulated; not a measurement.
{"formula": "Gd3Mn2C6", "space_group": "P6_3/m", "property": "electric field gradients and quadrupole couplings", "method": {"name": "r²SCAN", "program": "dft", "known_error": "In our tests on 74 crystals, none a known magnet or with a U, 83 quadrupole couplings lay typically 10% from the measured ones, but small ones can be far off, and in four salts with nearly degenerate d orbitals Fe's Mössbauer splittings were mostly 1.6 to 3 times too large."}, "notes": ["The gradients are for atoms at rest. Vzz is the tensor's principal value of largest size. A coupling is the size of eQVzz/h, for the isotope's tabulated quadrupole moment Q (Stone, IAEA, INDC(NDS)-0833, 2021). A site's number counts its element's sites in the structure's order.", "Spin–orbit coupling is left out, which can move the gradients at and beside Gd. In our tests it moved some heavy elements' by next to nothing, and Bi's in Bi₂Se₃ by over half.", "The gradient at Gd is less sure than the known error says: in our tests on three metals, Gd's was 0.4 to 1.6 times the measured one.", "The gradients are those of the magnetic state, whose order, uneven filling of the orbitals or slight distortion can give a site a gradient or an asymmetry that the structure's symmetry forbids. Where it makes a site's atoms differ, the largest is given. An NQR line leaves out the hyperfine field of that order, which would split it.", "The remaining notes are on the crystal's structure and ground state.", "r²SCAN can give a metal moments that are too large, or that the real one lacks, and can choose the wrong order."], "caution": "Some of these results are doubtful; see the notes after them.", "structure": {"cell": {"a": 8.151, "c": 5.05}, "sites": [["Gd", "6h", 0.3828, 0.0681, 0.25], ["Mn", "2b", 0, 0, 0], ["Mn", "2c", "1/3", "2/3", 0.25], ["C", "6h", 0.0376, 0.8091, 0.25], ["C", "6h", 0.1374, 0.7171, 0.25]], "relaxed_in": "r²SCAN", "starting_structure": "a calculated one from the Materials Project"}, "values": {"sites": {"Gd": {"Vzz_1e21_V_per_m2": 2.91, "asymmetry": 0.35, "isotope": "155Gd", "quadrupole_coupling_size_MHz": 89.5, "highest_NQR_line_MHz": 45.6}, "Mn1": {"Vzz_1e21_V_per_m2": -3.33, "asymmetry": 0.0, "Vzz_axis": "along c", "isotope": "55Mn", "quadrupole_coupling_size_MHz": 26.6, "highest_NQR_line_MHz": 7.97}, "Mn2": {"Vzz_1e21_V_per_m2": 6.83, "asymmetry": 0.0, "Vzz_axis": "along c", "isotope": "55Mn", "quadrupole_coupling_size_MHz": 54.5, "highest_NQR_line_MHz": 16.3}, "C1": {"Vzz_1e21_V_per_m2": -2.29, "asymmetry": 0.07}, "C2": {"Vzz_1e21_V_per_m2": -3.27, "asymmetry": 0.38}}}, "ground_state": {"method": "r²SCAN", "program": "dft", "energy_above_hull_meV_per_atom": 9, "magnetic_order": "ferrimagnetic"}, "notes_on_the_results": {"notes": ["By Löwdin's projections, Mn1's d orbitals hold 5.65 electrons, and dxy + dx²−y² − (dxz + dyz)/2 − dz² is −0.15, with z along the axis of Vzz; Mn2's d orbitals hold 5.80 electrons, and dxy + dx²−y² − (dxz + dyz)/2 − dz² is −0.31, with z along the axis of Vzz. These counts move charge from anions to cations, so they compare only between sites with like neighbours, and to about 0.03 electron. A positive imbalance makes Vzz more positive, but uneven p orbitals, which aren't counted, often outweigh it.", "At Gd, C1 and C2, a coarser mesh of k-points may change the gradient by up to a quarter, or by 0.04 × 10²¹ V/m² where it is small."]}, "run_times": {"this_property": ["r²SCAN single point with electric field gradients, 2 runs (22 atoms, spin-polarised): 64 s (360 k-points) and 90 s (832 k-points) on 16 vCPUs (AMD EPYC).", "r²SCAN single point (22 atoms, 360 k-points, spin-polarised): 74 s on 16 vCPUs (AMD EPYC).", "Together these used 61 vCPU-minutes."]}}